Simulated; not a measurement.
{"formula": "K3BiF7", "space_group": "Cm", "property": "band gap", "method": {"name": "HSE06, without phonons or spin–orbit coupling, but for the values that name the coupling", "program": "dft", "known_error": "We have no test on such magnets, and in our tests on 44 magnetic insulators of 3d metals HSE06 missed the measured gap by 0.7 eV on average."}, "notes": ["Whether the gap is direct is judged in the zone of the magnetic cell, which is twice as large as the crystal's primitive cell and folds its bands.", "That is with the moments along c, and is only an estimate, since a magnet's band edges may be other states in the two methods.", "The remaining notes are on the crystal's structure and ground state.", "r²SCAN can choose the wrong magnetic order, or give one to a crystal that really has none."], "caution": "The crystal's structure or ground state is in some doubt; see the notes after the results.", "structure": {"cell": {"a": 8.839, "b": 8.447, "c": 6.765, "beta": 127.17}, "sites": [["K", "2a", 0, 0, 0], ["K", "4b", -0.0012, 0.2694, 0.4351], ["Bi", "2a", 0.4517, 0, 0.8845], ["F", "2a", 0.1602, 0, 0.5069], ["F", "2a", 0.3145, 0, 0.0647], ["F", "2a", 0.6317, 0, 0.7677], ["F", "4b", 0.1459, 0.3389, 0.1862], ["F", "4b", 0.3844, 0.2419, 0.7283]], "relaxed_in": "r²SCAN", "starting_structure": "a calculated one from the Alexandria database"}, "values": {"band_gap_eV": 1.43, "gap_type": "indirect", "least_direct_gap_eV": 1.51, "band_gap_with_spin_orbit_eV": 1.43, "sizes_of_the_largest_moments_within_atomic_spheres_μB": {"Bi": 0.16, "F": 0.12}}, "ground_state": {"method": "r²SCAN", "program": "dft", "energy_above_hull_meV_per_atom": 45, "band_gap_eV": 0.56, "band_gap_with_spin_orbit_eV": 0.56, "magnetic_order": "antiferromagnetic"}, "notes_on_the_results": {"notes": ["Spin–orbit coupling doesn't change the gap in r²SCAN on this structure, and so is taken not to change HSE06's.", "The coupling changes the ground state's gap by at most a third, and on average narrows its direct gaps by under a third of the least one, so the bands are taken not to be inverted by it.", "The remaining notes are on the crystal's structure and ground state.", "Each spin is spread over several atoms or lies between them. The spin density's absolute value adds up to 1.08 μB per formula unit, and the moments within atomic spheres, without their signs, to 0.86. The state that counts as parallel spins has a net moment of 1.00 μB per formula unit.", "By the formula's charges, its Bi has a partly filled s shell, so in the real crystal those ions may split into two valences, and have no moments. In our tests the lowest forms of BaBiO₃, SrBiO₃ and BiO₂ had two Bi sites and no moments."]}, "run_times": {"this_property": ["HSE06 single point with band energies (22 atoms, 20 k-points, bands at 8 k-points, spin-polarised): 2.5 min on 16 vCPUs (Intel Xeon)."]}}